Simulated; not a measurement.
{"formula": "VSbSe3", "space_group": "Pnma", "property": "magnetic ordering temperature, exchange couplings and magnons", "method": {"name": "r²SCAN+rVV10 fit to collinear orders' energies, with a classical Monte Carlo", "program": "The DFT code and UppASD 6.0.2", "known_error": "On insulators in our tests, it came within a quarter of the measured ordering temperature for 8 of 17, and was mostly too high."}, "notes": ["The couplings are from the energies of collinear orders, with the relaxed crystal held. 10 runs were made, in cells of up to 40 atoms. The k-meshes have 24 to 42 points.", "The Curie–Weiss temperature is much rougher than an ordering temperature, and can have the wrong sign where couplings compete.", "A coupling's neighbours are the number of such pairs that an atom of its first site has, on average.", "With the same couplings, quantum spins S would have mean-field and Curie–Weiss temperatures (S + 1)/S times as large as these classical ones.", "The values leave out spin–orbit coupling.", "The remaining notes are on the crystal's structure and ground state.", "Without a U, the gap in r²SCAN+rVV10 of a compound with moments on an open d shell can be several times too narrow.", "r²SCAN+rVV10 can choose the wrong magnetic order, or give one to a crystal that really has none."], "caution": "Some of these results are doubtful; see the notes after them.", "structure": {"cell": {"a": 8.82, "b": 3.808, "c": 14.152}, "sites": [["V", "4c", 0.1309, 0.25, 0.0388], ["Sb", "4c", 0.0265, 0.25, 0.6478], ["Se", "4c", 0.0163, 0.25, 0.8838], ["Se", "4c", 0.1773, 0.25, 0.4875], ["Se", "4c", 0.281, 0.25, 0.201]], "relaxed_in": "r²SCAN+rVV10", "starting_structure": "a calculated one from the Alexandria database"}, "values": {"curie_temperature_K": null, "mean_field_temperature_K": 1240, "curie_weiss_temperature_K": 1240, "model_keeps_the_order": true, "magnon_bandwidth_meV": 553, "mean_spins_with_what_they_induce_μB": {"V": 2.0}, "chief_couplings": [{"pair": "V–V", "distance_Å": 3.19, "neighbours": 2, "J_meV": 138.2}, {"pair": "V–V", "distance_Å": 3.81, "neighbours": 2, "J_meV": 22.2}]}, "ground_state": {"method": "r²SCAN+rVV10", "program": "dft", "energy_above_hull_meV_per_atom": 0, "magnetic_order": "ferromagnetic"}, "notes_on_the_results": {"notes": ["They are fitted to E = −Σ J e·e over pairs of unit vectors, so a positive J favours parallel spins. There are 4 couplings, out to 7.4 Å, which take in those of longer bonds. Of the couplings, 2 are too small to tell from none, and taken as none. The fit has no separate term for one bond within that reach, at 6.26 Å, so its coupling is either missing or taken in by others. The fit misses the energies by 1.9 meV per spin, where those energies span 280 meV per spin.", "All of one atom's couplings add up to: V +321 meV.", "In the model this order is stable against every small turn, so no spiral, canting or other order lies lower.", "In a classical Monte Carlo (UppASD) it orders at 36 K, against 1240 K in mean field. Its couplings of over a twentieth of the strongest join the spins only into chains. The Monte Carlo's figure then rests on what little holds the order together, and on the shape of the sample that was simulated, so it isn't given as a value. Whether and where the real crystal orders would also depend on quantum fluctuations and on the anisotropy, which is left out.", "The magnons are from linear spin-wave theory without anisotropy, and some spins twist almost freely, at least in one direction, so no stiffness is given for the long waves."]}, "run_times": {"this_property": ["r²SCAN+rVV10 single point, 10 runs (spin-polarised): from 12 s to 29 s (both of those: 20 atoms, 42 k-points) on 16 vCPUs (AMD EPYC), summing to 3.3 min.", "UppASD, classical Heisenberg Monte Carlo temperature scan with the model's ground state and spin waves (4 spins and 8 couplings per cell, supercells of some thousands of spins): 40 s on 16 vCPUs (AMD EPYC).", "Together these used 63 vCPU-minutes."]}}